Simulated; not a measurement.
{"formula": "VO(AsO4)", "space_group": "Pnma", "property": "large polarons", "method": {"name": "r²SCAN, by Fröhlich's model and Feynman's solution of it, from the band masses, the Born charges and the vibrations at Γ", "program": "dft", "known_error": "In our tests on six simple semiconductors and halides, the electrons' coupling lay within 20% of the value that follows from measurements in five (listed by Devreese, arXiv:cond-mat/0004497) and was half of it in CuCl (whose measured phonon we took from memory), and holes, edges of d or f bands and compounds of Pb, Bi or Po weren't tested."}, "notes": ["Spin–orbit coupling is left out. Where an edge is made of the levels of As, other than s levels, it can change that carrier's mass severalfold, and the other values change with the mass.", "Masses are in electron masses, at the polar phonons' energy from each band edge, and α is the Fröhlich coupling. The model leaves out short-range forces, which can trap a carrier whatever its α.", "Here k is in the reciprocal vectors of the cell that is given.", "The remaining notes are on the crystal's structure and ground state.", "In our tests on thirteen oxides of pentavalent V, the gap in r²SCAN was from 13% narrower than the measured one to 30% wider, and more often wider."], "caution": "Some of these results are doubtful; see the notes after them.", "structure": {"cell": {"a": 7.812, "b": 6.337, "c": 7.328}, "sites": [["V", "4c", 0.1714, 0.25, 0.2364], ["As", "4c", 0.3805, 0.25, 0.6184], ["O", "4c", 0.0632, 0.25, 0.0027], ["O", "4c", 0.2016, 0.25, 0.4871], ["O", "4c", 0.3627, 0.25, 0.1696], ["O", "8d", 0.1207, 0.5401, 0.2572]], "relaxed_in": "r²SCAN", "starting_structure": "a calculated one from the Materials Cloud three-dimensional crystals database, as copied in the data set Massive Atomic Diversity"}, "values": {"electron_frohlich_coupling": null, "electron_polaron_binding_meV": null, "electron_polaron_mass_m_e": null, "hole_frohlich_coupling": null, "hole_polaron_binding_meV": null, "hole_polaron_mass_m_e": null, "mean_longitudinal_polar_phonon_meV": null}, "ground_state": {"method": "r²SCAN", "program": "dft", "energy_above_hull_meV_per_atom": 0, "magnetic_order": "none"}, "notes_on_the_results": {"notes": ["A vibration at Γ is imaginary, at 40i cm⁻¹, so the crystal would distort. That vibration's kinetic energy is 85% O and 15% As.", "ε∞ is 4.14. What follows is for the undistorted crystal, and leaves out any vibration that stays imaginary with the long wave's own field. By the others, 1/ε∞ − 1/ε₀, as a mean over directions, is 0.158. The longitudinal polar modes that screen most lie between 35 and 128 meV. One mean stands for them only roughly. Of all this, only ε∞ counts as a value.", "Electrons, at Γ: the conductivity mass is 6.0, and α uses ⟨√m⟩² = 6.2. Summed over the polar modes, α is 5.47, and with a mean phonon of 75 meV the length √(ħ/2mω) is 2.9 Å. The polaron is bound by 448 meV, and its mass is 30. With the band's anisotropy, the coupling is taken to add to the polaron's mass as α = 5.50 would in a round band. The polaron's binding and mass are unsure, and α is rough, since the length is too short for a model that treats the crystal as a continuum. None of these numbers for the electrons counts as a value, since the crystal would distort.", "Holes, at a point near k = (0, 0, 0.4): the conductivity mass is 3.9, and α uses ⟨√m⟩² = 5.1, over 2 bands. Summed over the polar modes, α is 4.77, and with a mean phonon of 76 meV the length √(ħ/2mω) is 3.1 Å. The polaron is bound by 390 meV, and its mass is 75. With the band's anisotropy, the coupling is taken to add to the polaron's mass as α = 7.36 would in a round band. The bands' mixing, which is left out, would make the polaron heavier. By direction and band, the masses run from about 1.7 to 51 or more, so one mass stands for them only roughly. The polaron's mass is unsure, since at so strong a coupling it rises steeply with any error in α, and the carrier may trap itself. None of these numbers for the holes counts as a value, since the crystal would distort."]}, "run_times": {"this_property": ["r²SCAN DFPT Γ-point phonons, permittivity and Born charges with their ground state (28 atoms, 48 k-points, further k-points of its own for the field's response): 1.7 min on 16 vCPUs (AMD EPYC).", "r²SCAN single point with band energies, 2 runs (28 atoms, 36 k-points): 19 s (bands at 56 k-points) and 20 s (bands at 105 k-points) on 16 vCPUs (AMD EPYC).", "Together these used 38 vCPU-minutes."]}}